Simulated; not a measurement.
{"formula": "MgPt5Ga", "space_group": "P4/mmm", "property": "electric field gradients and quadrupole couplings", "method": {"name": "r²SCAN", "program": "dft", "known_error": "These runs use's own PAW data, which differ from the ground state's."}, "notes": ["The gradients are for atoms at rest. Vzz is the tensor's principal value of largest size. A coupling is the size of eQVzz/h, for the isotope's tabulated quadrupole moment Q (Stone, IAEA, INDC(NDS)-0833, 2021). A site's number counts its element's sites in the structure's order.", "Spin–orbit coupling is left out, which can move the gradients at and beside Pt. In our tests it moved some heavy elements' by next to nothing, and Bi's in Bi₂Se₃ by over half."], "caution": "Some of these results are doubtful; see the notes after them.", "structure": {"cell": {"a": 3.921, "c": 7.239}, "sites": [["Mg", "1a", 0, 0, 0], ["Pt", "1c", 0.5, 0.5, 0], ["Pt", "4i", 0, 0.5, 0.2757], ["Ga", "1d", 0.5, 0.5, 0.5]], "relaxed_in": "r²SCAN", "starting_structure": "a calculated one from the Alexandria database"}, "values": {"sites": {"Mg": {"Vzz_1e21_V_per_m2": -0.24, "asymmetry": 0.0, "isotope": "25Mg", "quadrupole_coupling_size_MHz": 1.13, "highest_NQR_line_MHz": 0.34}, "Pt1": {"Vzz_1e21_V_per_m2": -10.0, "asymmetry": 0.0, "Vzz_axis": "along c"}, "Pt2": {"Vzz_1e21_V_per_m2": -10.6, "asymmetry": 0.14, "Vzz_axis": "at right angles to c"}, "Ga": {"Vzz_1e21_V_per_m2": -1.63, "asymmetry": 0.0, "isotope": "69Ga", "quadrupole_coupling_size_MHz": 6.76, "highest_NQR_line_MHz": 3.38}}}, "ground_state": {"method": "r²SCAN", "program": "dft", "energy_above_hull_meV_per_atom": 82, "magnetic_order": "none"}, "notes_on_the_results": {"notes": ["By Löwdin's projections in the DFT code, Pt1's d orbitals hold 9.16 electrons, and dxy + dx²−y² − (dxz + dyz)/2 − dz² is +0.15, with z along the axis of Vzz; Pt2's d orbitals hold 9.08 electrons, and dxy + dx²−y² − (dxz + dyz)/2 − dz² is +0.13, with z along the axis of Vzz. These counts move charge from anions to cations, so they compare only between sites with like neighbours, and to about 0.03 electron. A positive imbalance makes Vzz more positive, but uneven p orbitals, which aren't counted, often outweigh it.", "The gradient at Pt1 and Pt2 is what is left of large parts that cancel.", "At Mg and Ga, a coarser mesh of k-points may change the gradient by up to a quarter, or by 0.04 × 10²¹ V/m² where it is small.", "We haven't compared a gradient at Pt1 and Pt2 with measurement, so the known error doesn't cover it."]}, "run_times": {"this_property": ["r²SCAN single point with electric field gradients (7 atoms, 3,584 k-points): 22 s on 4 vCPUs (AMD EPYC).", "r²SCAN single point with electric field gradients on a coarser k-mesh as a check (7 atoms, 1,536 k-points): 36 s on 4 vCPUs (Intel Xeon).", "r²SCAN single point (7 atoms, 810 k-points): 14 s on 4 vCPUs (AMD EPYC).", "Together these used 4.8 vCPU-minutes."]}}